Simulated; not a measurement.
{"formula": "Zr5CSb3", "space_group": "P6_3/mcm", "property": "electric field gradients and quadrupole couplings", "method": {"name": "r²SCAN", "program": "dft", "known_error": "In our tests on 74 crystals, 83 quadrupole couplings of various elements lay typically 10% from the measured ones, and within 25% four times in five, though small ones can be far off."}, "notes": ["The gradients are for atoms at rest. Vzz is the tensor's principal value of largest size. A coupling is the size of eQVzz/h, for the isotope's tabulated quadrupole moment Q (Stone, IAEA, INDC(NDS)-0833, 2021). A site's number counts its element's sites in the structure's order.", "Spin–orbit coupling is left out, which can move the gradients at and beside Sb. In our tests it moved some heavy elements' by next to nothing, and Bi's in Bi₂Se₃ by over half."], "caution": "Some of these results are doubtful; see the notes after them.", "structure": {"cell": {"a": 8.406, "c": 5.871}, "sites": [["Zr", "4d", "1/3", "2/3", 0], ["Zr", "6g", 0.2202, 0, 0.25], ["C", "2b", 0, 0, 0], ["Sb", "6g", 0.5958, 0, 0.25]], "relaxed_in": "r²SCAN", "starting_structure": "a calculated one from the Materials Project"}, "values": {"sites": {"Zr1": {"Vzz_1e21_V_per_m2": -2.84, "asymmetry": 0.0, "isotope": "91Zr", "quadrupole_coupling_size_MHz": 12.1, "highest_NQR_line_MHz": 3.62}, "Zr2": {"Vzz_1e21_V_per_m2": -3.45, "asymmetry": 0.15, "isotope": "91Zr", "quadrupole_coupling_size_MHz": 14.7, "highest_NQR_line_MHz": 4.38}, "C": {"Vzz_1e21_V_per_m2": -0.66, "asymmetry": 0.0}, "Sb": {"Vzz_1e21_V_per_m2": -15.1, "asymmetry": 0.89, "Vzz_axis": "at right angles to c", "isotope": "121Sb", "quadrupole_coupling_size_MHz": 198, "highest_NQR_line_MHz": 53.4}}}, "ground_state": {"method": "r²SCAN", "program": "dft", "energy_above_hull_meV_per_atom": 0, "magnetic_order": "none"}, "notes_on_the_results": {"notes": ["By Löwdin's projections, Sb's p orbital along the axis of Vzz holds 1.28 electrons, and the two across it 1.19 each on average. These counts move charge from anions to cations, so they compare only between sites with like neighbours, and to about 0.03 electron. In our tests an imbalance of under 0.2 electron followed the gradient poorly.", "At Zr1, Zr2 and C, a coarser mesh of k-points may change the gradient by up to a quarter, or by 0.04 × 10²¹ V/m² where it is small.", "Where the asymmetry is near 1, Vzz's sign and axis say little."]}, "run_times": {"this_property": ["r²SCAN single point with electric field gradients, 2 runs (18 atoms): 9 s (324 k-points) and 13 s (704 k-points) on 16 vCPUs (AMD EPYC).", "r²SCAN single point (18 atoms, 324 k-points): 15 s on 16 vCPUs (AMD EPYC).", "Together these used 9.9 vCPU-minutes."]}}